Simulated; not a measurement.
{"formula": "Ni3Rh2B2", "space_group": "C2/m", "property": "relaxed structure and formation energy", "method": {"name": "r²SCAN", "program": "dft", "known_error": "On alloys and other crystals with few anions or none in our tests, it missed measured formation enthalpies by 0.05 eV per atom and volumes by 1.5% on average. Its competing phases and elements may have used one too. Put on one zero, their energies agreed within 0.13 meV per atom in nine of ten, but about one magnetic run in fifty ended in another state."}, "notes": ["A learned potential took the relaxation's first steps, and DFT finished it. No distortion of lower symmetry was looked for, except any that an order of spins or orbitals brings, so the crystal may be unstable against one.", "The hull is built from a list of measured and predicted phases of these elements, in the same method. Most of those were relaxed by a learned potential and then loosely by DFT, which in a few left the potential's cell as it was.", "In our tests the cohesive energies of 22 transition metals missed by 0.4 eV per atom on average, and a compound carries its elements' errors in proportion.", "The states at the Fermi level are averaged over about 0.1 eV.", "A label such as Ni1 counts that element's sites, in the structure's order.", "The formation energy is relative to ferromagnetic fcc Ni, fcc Rh and α-rhombohedral B.", "Our list of phases has no other structure of this formula, so none was compared."], "values": {"formation_energy_eV_per_atom": -0.238, "energy_above_hull_meV_per_atom": 36, "cohesive_energy_eV_per_atom": 5.56, "band_gap_eV": 0.0, "states_at_fermi_level_per_eV_per_atom": 0.92, "unenhanced_sommerfeld_coefficient_mJ_per_K2_per_mol_of_atoms": 2.16, "density_g_per_cm3": 9.55, "volume_Å3_per_atom": 10.02, "magnetic_order": "none", "dimensions_of_bonding": 3, "is_polar": false, "nearest_neighbours_Å": {"Ni–B": 1.99, "Rh–B": 2.14}, "neighbours": {"Ni1": "4 B at 2.12 Å, 6 Rh (2 at 2.57 and 4 at 2.63 Å) and 2 Ni at 2.57 Å", "Ni2": "3 B (2 at 1.99 and 1 at 2.24 Å, the nearest two 91° apart), 4 Ni (2 at 2.45, 1 at 2.48 and 1 at 2.57 Å) and 5 Rh (2 at 2.63, 2 at 2.70 and 1 at 2.75 Å)", "Rh": "3 B (2 at 2.14 and 1 at 2.56 Å, the nearest two 83° apart), 8 Ni at 2.57 to 2.75 Å and 4 Rh (2 at 2.82 and 2 at 2.83 Å) [1 more B at 2.88 Å]", "B": "5 Ni (2 at 1.99, 2 at 2.12 and 1 at 2.24 Å) and 3 Rh (2 at 2.14 and 1 at 2.56 Å)"}, "lowest_mixture_of_other_formulas": [{"formula": "Ni3B", "space_group": "Pnma", "share_of_atoms": 0.571, "formation_energy_eV_per_atom": -0.241, "structure_is_from": "the Materials Project"}, {"formula": "Rh2B", "space_group": "P2_1/m", "share_of_atoms": 0.429, "formation_energy_eV_per_atom": -0.316, "structure_is_from": "our own calculations"}], "energy_above_that_mixture_meV_per_atom": 36}, "structure": {"cell": {"a": 8.263, "b": 2.83, "c": 6.524, "beta": 113.13}, "sites": [["Ni", "2a", 0, 0, 0], ["Ni", "4i", 0.1186, 0, 0.4287], ["Rh", "4i", 0.3364, 0, 0.2004], ["B", "4i", 0.344, 0, 0.7628]], "relaxed_in": "r²SCAN", "before_relaxation": {"source": "a calculated one from the Alexandria database", "space_group": "C2/m", "cell": {"a": 8.381, "b": 2.853, "c": 6.592, "beta": 113.26}, "sites": [["Ni", "2a", 0, 0, 0], ["Ni", "4i", 0.1186, 0, 0.4279], ["Rh", "4i", 0.336, 0, 0.2003], ["B", "4i", 0.3434, 0, 0.7637]]}}, "notes_on_the_results": {"notes": ["The relaxed crystal is itself among the listed phases, one from Alexandria.", "Weak moments appear on a coarse mesh of k-points, but not on the finest."]}, "run_times": {"relaxation_and_ground_state": ["The learned potential PET-OMat, first guess at the structure, which DFT may not use (7 atoms): 12 s on 4 vCPUs (AMD EPYC).", "r²SCAN single point, 10 runs (7 atoms): from 8 s (120 k-points, spin-polarised) to 41 s (540 k-points, spin-polarised, light settings) on 4 vCPUs (AMD EPYC), summing to 3.7 min.", "r²SCAN single point, 8 runs (spin-polarised): from 9 s (14 atoms, 270 k-points, light settings) to 26 s (7 atoms, 1,200 k-points) on 16 vCPUs (AMD EPYC), summing to 2.3 min.", "r²SCAN relaxation, 2 runs (7 atoms, 600 k-points, spin-polarised, 7 steps): 22 to 29 s each on 16 vCPUs (AMD EPYC).", "r²SCAN single point with band energies (7 atoms, 735 k-points, bands at 793 k-points): 12 s on 16 vCPUs (AMD EPYC).", "Together these used 70 vCPU-minutes."]}}